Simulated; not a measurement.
{"material": "amorphous SiO₂/largely crystalline HfO₂ with an oxide layer of 75% Pr and 25% Ba", "family": "dipole layers between amorphous silica and largely crystalline hafnia", "design": {"dopant": "Ba", "codopant": "Pr", "share": 75}, "added_cations_1e14_per_cm2": {"Ba": 1.81, "Pr": 5.44}, "method": "Learned potentials made this structure. NEP89 quenched the two films, and PET-MAD relaxed them, and then, with every mass set to 25 u, melted the middle of the stack at 5000 K, held it at 3200 K for 4.5 ps, cooled it to 1400 K in 9 ps and then to 100 K, and relaxed it. r²SCAN in our DFT code at 500 eV (PAW, Γ point, dipole correction) then relaxed it for up to 12 steps, towards 0.12 eV/Å. Atoms tagged 0 stayed where the potentials put them, and those tagged 2 moved as one body. The undoped stacks' and crystalline oxides' values were calculated beforehand in our DFT code, with the same PAW files. A threshold shift is the vacuum step of a blank, which is the same stack with a layer of HfO₂, less this stack's. The learned potential is poor for open 4f shells, so it melted La in place of Pr, and only the DFT relaxation tells the two apart. There Pr is trivalent, with its 4f electrons held in the core, so their levels are left out of the gap.", "check_against_measurements": "This method missed its check: for six elements, differences between mean shifts were 0.32 V off, where 0.25 was allowed and predicting no change gives 0.44. That supports a large change's direction, and not its size. The other quantities are unchecked. No measured shift was compared for Ba. No measured shift was compared for Pr.", "limits": "There is no silicon channel, gate metal or fixed charge, and the layer was put at the interface by hand. The potentials have no explicit long-range electrostatics. PET-MAD's energies favour large dipoles more than r²SCAN's do, so it probably exaggerates differences between layers. The slab's free faces can set its gap. The melt's height is fixed by an assumed volume for each oxide, which the added thickness mostly repeats.", "note": "This is one small glass. Its step scatters from glass to glass by 0.6 to 1.2 V, depending on the layer, so only the mean of many is a prediction. A state's shares are as our DFT code divides it among the atoms, and another division would give other shares.", "caution": "Some of these results are doubtful; see the notes after them.", "zero_of_the_shifts": "The blank only adds HfO₂ to HfO₂, which should shift nothing, yet its vacuum step lies 0.26 ± 0.05 V from that of the stack with no layer, for an unknown cause. So the zero of these shifts is unsure by about that much, and those from the blank were mostly more negative than the measured ones.", "threshold_shift_of_all_cells_V": {"mean": -0.905, "standard_error": 0.081, "cells": 128, "mean_from_the_stack_with_no_layer": -0.641}, "r2SCAN": {"vacuum_step_hafnia_less_silica_eV": -0.653, "slab_gap_eV": 4.121, "highest_filled_state_shares": {"Si": 0.0, "O": 0.95, "Hf": 0.04, "Pr": 0.0, "Ba": 0.0}, "lowest_empty_state_shares": {"Si": 0.02, "O": 0.53, "Hf": 0.04, "Pr": 0.28, "Ba": 0.12}, "threshold_shift_V": -1.26, "largest_force_left_eV_per_angstrom": 0.069, "dopants": {"Ba": {"effective_coordination_number": 6.95, "oxygen_bond_angstrom": 2.812, "share_of_its_oxygens_on_Si": 0.5, "share_of_its_oxygens_on_Hf": 0.71}, "Pr": {"effective_coordination_number": 5.7, "oxygen_bond_angstrom": 2.415, "share_of_its_oxygens_on_Si": 0.52, "share_of_its_oxygens_on_Hf": 0.48}}, "Si_O_Si_bridges": 41, "oxygens_on_one_Si": 14, "O_O_bonds": 0}, "structure_from_the_learned_potentials": {"cell_angstrom": [10.5, 10.5, 29.0], "elements": "Si Si O O O O Si Si O Si Si Si O O Si O O O O O Si Si Si O Si Si O O Si Si O Si O O O O O Si Si O O O O O O O O O O O Si O Si O O O Si O O O Si O O O O O O O O Si Si O O O O O O O O Hf Hf O Hf Hf O O Hf O O Hf Hf O O O Hf O O O O O O O Hf O O Hf Hf Hf Hf O O Hf Hf O O O Hf Hf O O O O O O Hf O O Hf Hf O O O O Hf O O Hf O O O Hf O Hf O Pr Pr Pr Pr O O Pr O O O O O Pr Ba O Ba O O O", "tags": "0101000101110111110101010110000011101111000110111011010110100001100110101222221122222221122112121212111111122221122122211121221212122111112211111111111111111111111", "positions_angstrom": [[0.085, 1.847, 6.082], [1.011, 8.076, 9.073], [5.733, 1.923, 8.745], [8.039, 1.237, 13.536], [9.48, 2.924, 5.451], [9.494, 8.159, 6.022], [8.336, 3.964, 6.078], [9.479, 2.108, 13.408], [6.788, 7.422, 5.793], [2.962, 3.336, 11.182], [6.8, 2.282, 10.016], [2.171, 8.328, 11.937], [6.843, 3.628, 5.504], [2.768, 4.914, 11.701], [5.047, 7.561, 10.886], [9.633, 3.406, 14.328], [6.245, 8.228, 11.744], [9.422, 2.556, 11.818], [8.656, 5.58, 5.974], [8.566, 8.261, 13.128], [0.212, 9.227, 6.374], [0.008, 3.492, 11.078], [4.4, 2.756, 8.35], [6.397, 3.243, 13.704], [8.275, 7.118, 6.454], [8.833, 7.327, 9.507], [8.848, 8.753, 10.222], [4.267, 8.167, 5.011], [3.259, 9.254, 5.761], [3.869, 7.798, 8.13], [1.657, 8.867, 5.65], [5.261, 3.991, 5.764], [9.8, 9.816, 16.432], [8.12, 6.132, 10.33], [0.141, 4.892, 11.86], [4.216, 2.88, 5.139], [3.665, 7.808, 11.684], [6.47, 1.753, 13.078], [7.112, 7.584, 13.008], [3.677, 3.272, 9.72], [1.594, 2.156, 5.533], [10.28, 0.24, 5.886], [2.362, 7.375, 8.557], [4.82, 8.125, 9.397], [1.347, 8.768, 10.55], [8.092, 7.309, 8.074], [8.264, 1.805, 9.41], [1.449, 2.734, 11.05], [5.411, 5.978, 10.738], [3.715, 9.208, 7.332], [6.907, 5.394, 11.072], [5.449, 0.771, 13.857], [5.203, 6.975, 5.69], [7.093, 5.92, 12.66], [8.313, 3.641, 7.659], [0.116, 0.987, 13.482], [0.016, 0.765, 16.61], [0.012, 2.103, 7.684], [10.41, 6.918, 9.266], [4.516, 6.73, 7.13], [3.172, 1.799, 5.81], [5.078, 5.465, 5.065], [3.427, 1.845, 7.421], [6.86, 3.86, 10.532], [10.036, 3.746, 9.581], [3.462, 0.288, 5.254], [4.916, 3.97, 7.377], [3.674, 2.604, 12.419], [6.464, 1.526, 11.425], [9.313, 2.744, 8.552], [1.468, 5.447, 12.586], [0.502, 9.185, 7.992], [3.406, 2.934, 15.457], [4.32, 4.171, 22.176], [1.844, 2.416, 23.934], [4.652, 5.921, 23.988], [9.902, 2.414, 23.988], [1.844, 5.918, 23.935], [9.522, 2.09, 16.603], [9.528, 5.928, 18.486], [3.21, 9.418, 22.461], [7.092, 9.419, 23.932], [5.798, 7.667, 23.562], [0.546, 4.163, 23.564], [4.32, 0.669, 22.177], [1.792, 7.668, 21.975], [0.545, 7.664, 23.562], [5.5, 7.375, 17.999], [6.044, 5.474, 15.543], [0.548, 0.664, 23.564], [8.46, 9.417, 22.461], [0.232, 7.696, 18.204], [5.63, 5.955, 20.193], [9.572, 0.665, 22.176], [5.174, 7.309, 15.94], [7.043, 7.664, 21.975], [5.721, 2.384, 19.856], [1.844, 9.416, 23.934], [0.419, 9.429, 20.062], [7.094, 5.919, 23.935], [8.236, 0.606, 18.453], [5.606, 0.476, 18.012], [6.748, 4.166, 19.816], [8.213, 7.697, 18.287], [8.159, 2.464, 20.34], [1.582, 7.692, 19.854], [1.557, 4.121, 19.865], [3.209, 5.92, 22.461], [5.795, 0.667, 23.563], [4.652, 9.417, 23.988], [7.09, 2.416, 23.933], [4.224, 9.398, 18.374], [9.465, 9.35, 18.666], [9.903, 5.915, 23.986], [1.792, 4.167, 21.978], [3.525, 6.464, 15.483], [8.459, 2.414, 22.462], [8.46, 5.915, 22.461], [4.65, 2.42, 23.989], [6.329, 7.941, 14.387], [0.399, 2.362, 20.151], [2.955, 7.626, 18.339], [9.57, 4.163, 22.177], [0.173, 4.029, 18.294], [3.21, 2.419, 22.461], [7.042, 0.666, 21.977], [2.914, 0.429, 18.273], [5.795, 4.168, 23.564], [9.417, 2.415, 18.772], [7.04, 4.168, 21.978], [8.136, 4.106, 18.247], [1.792, 0.669, 21.976], [9.571, 7.666, 22.174], [6.847, 7.608, 19.83], [8.187, 9.331, 20.315], [2.925, 5.9, 20.363], [6.727, 0.624, 19.805], [0.277, 0.712, 18.264], [4.321, 7.669, 22.174], [9.902, 9.414, 23.988], [1.695, 0.656, 19.88], [0.442, 5.916, 19.973], [4.169, 5.891, 18.762], [2.952, 9.396, 20.311], [3.016, 0.966, 14.081], [9.733, 9.79, 11.995], [4.354, 4.514, 14.139], [7.905, 4.298, 15.716], [1.978, 9.525, 12.961], [1.344, 7.068, 12.572], [4.196, 2.432, 17.984], [5.658, 9.3, 19.886], [9.757, 5.639, 16.422], [1.688, 4.971, 14.092], [2.903, 2.431, 20.217], [2.743, 4.434, 18.193], [1.036, 3.736, 15.991], [1.16, 7.636, 15.749], [5.44, 4.405, 18.208], [7.015, 10.309, 15.816], [4.448, 9.192, 16.316], [8.199, 5.895, 20.207], [1.374, 1.184, 15.876]]}, "structure_after_r2SCAN": {"cell_angstrom": [10.5, 10.5, 29.0], "elements": "Si Si O O O O Si Si O Si Si Si O O Si O O O O O Si Si Si O Si Si O O Si Si O Si O O O O O Si Si O O O O O O O O O O O Si O Si O O O Si O O O Si O O O O O O O O Si Si O O O O O O O O Hf Hf O Hf Hf O O Hf O O Hf Hf O O O Hf O O O O O O O Hf O O Hf Hf Hf Hf O O Hf Hf O O O Hf Hf O O O O O O Hf O O Hf Hf O O O O Hf O O Hf O O O Hf O Hf O Pr Pr Pr Pr O O Pr O O O O O Pr Ba O Ba O O O", "tags": "0101000101110111110101010110000011101111000110111011010110100001100110101222221122222221122112121212111111122221122122211121221212122111112211111111111111111111111", "positions_angstrom": [[0.085, 1.847, 6.082], [0.979, 8.014, 9.042], [5.733, 1.923, 8.745], [8.098, 0.798, 13.296], [9.48, 2.924, 5.451], [9.494, 8.159, 6.022], [8.336, 3.964, 6.078], [9.469, 1.775, 13.182], [6.788, 7.422, 5.793], [2.935, 3.037, 11.167], [6.83, 2.146, 9.962], [2.209, 8.007, 11.925], [6.843, 3.628, 5.504], [2.844, 4.575, 11.823], [5.102, 7.42, 10.808], [9.582, 2.988, 14.203], [6.32, 8.016, 11.682], [9.352, 2.399, 11.675], [8.656, 5.58, 5.974], [8.578, 7.861, 13.198], [0.212, 9.227, 6.374], [-0.014, 3.332, 11.024], [4.4, 2.756, 8.35], [6.408, 2.746, 13.688], [8.275, 7.118, 6.454], [8.86, 7.211, 9.484], [8.932, 8.594, 10.262], [4.267, 8.167, 5.011], [3.259, 9.254, 5.761], [3.869, 7.798, 8.13], [1.657, 8.867, 5.65], [5.261, 3.991, 5.764], [9.745, 9.169, 16.109], [8.163, 5.969, 10.249], [0.166, 4.681, 11.873], [4.216, 2.88, 5.139], [3.724, 7.599, 11.649], [6.507, 1.316, 12.935], [7.113, 7.277, 12.943], [3.673, 3.187, 9.731], [1.594, 2.156, 5.533], [10.28, 0.24, 5.886], [2.362, 7.375, 8.557], [4.827, 8.12, 9.389], [1.329, 8.523, 10.599], [8.092, 7.309, 8.074], [8.283, 1.73, 9.319], [1.405, 2.55, 10.923], [5.456, 5.858, 10.529], [3.715, 9.208, 7.332], [6.917, 5.238, 10.944], [5.496, 0.28, 13.645], [5.203, 6.975, 5.69], [7.054, 5.651, 12.544], [8.313, 3.641, 7.659], [0.196, 0.764, 13.187], [-0.06, 0.115, 16.345], [0.012, 2.103, 7.684], [10.419, 6.81, 9.135], [4.516, 6.73, 7.13], [3.172, 1.799, 5.81], [5.078, 5.465, 5.065], [3.427, 1.845, 7.421], [6.865, 3.693, 10.512], [10.019, 3.754, 9.566], [3.462, 0.288, 5.254], [4.916, 3.97, 7.377], [3.6, 2.165, 12.336], [6.457, 1.288, 11.291], [9.313, 2.744, 8.552], [1.506, 5.104, 12.639], [0.502, 9.185, 7.992], [3.388, 2.34, 15.395], [4.186, 3.468, 21.893], [1.709, 1.713, 23.65], [4.518, 5.218, 23.704], [9.768, 1.711, 23.705], [1.709, 5.216, 23.651], [9.411, 1.411, 16.327], [9.414, 5.274, 18.253], [3.075, 8.715, 22.178], [6.958, 8.717, 23.649], [5.663, 6.964, 23.279], [0.412, 3.46, 23.28], [4.186, -0.034, 21.894], [1.658, 6.966, 21.692], [0.411, 6.962, 23.279], [5.352, 6.792, 17.77], [6.029, 5.058, 15.311], [0.414, -0.039, 23.28], [8.326, 8.714, 22.177], [0.096, 7.033, 17.985], [5.489, 5.282, 19.892], [9.438, -0.038, 21.892], [5.113, 6.823, 15.716], [6.908, 6.962, 21.692], [5.587, 1.726, 19.614], [1.709, 8.713, 23.65], [0.285, 8.757, 19.81], [6.96, 5.217, 23.652], [8.097, -0.085, 18.165], [5.467, -0.168, 17.77], [6.608, 3.498, 19.531], [8.076, 7.025, 18.013], [8.023, 1.762, 20.054], [1.461, 7.014, 19.588], [1.424, 3.441, 19.596], [3.074, 5.217, 22.178], [5.661, -0.036, 23.28], [4.517, 8.714, 23.704], [6.956, 1.713, 23.649], [4.086, 8.763, 18.136], [9.338, 8.671, 18.41], [9.769, 5.212, 23.702], [1.658, 3.464, 21.694], [3.51, 5.924, 15.239], [8.325, 1.711, 22.178], [8.325, 5.212, 22.177], [4.515, 1.718, 23.706], [6.255, 7.624, 14.266], [0.257, 1.665, 19.89], [2.803, 6.953, 18.042], [9.436, 3.46, 21.894], [0.03, 3.34, 18.06], [3.075, 1.717, 22.177], [6.908, -0.036, 21.693], [2.75, -0.236, 18.027], [5.66, 3.466, 23.281], [9.283, 1.728, 18.501], [6.906, 3.466, 21.694], [7.999, 3.405, 17.966], [1.658, -0.033, 21.693], [9.436, 6.963, 21.89], [6.702, 6.944, 19.553], [8.066, 8.645, 20.036], [2.812, 5.206, 20.067], [6.599, -0.038, 19.538], [0.133, 0.024, 18.002], [4.187, 6.966, 21.891], [9.768, 8.712, 23.704], [1.534, -0.028, 19.615], [0.323, 5.234, 19.724], [4.035, 5.225, 18.45], [2.825, 8.693, 20.029], [3.114, 0.449, 13.997], [9.893, 9.333, 12.151], [4.308, 3.967, 14.099], [7.832, 3.761, 15.548], [1.915, 9.142, 12.998], [1.456, 6.726, 12.595], [4.031, 1.764, 17.815], [5.532, 8.646, 19.647], [9.697, 5.021, 16.236], [1.619, 4.541, 14.118], [2.768, 1.758, 19.933], [2.582, 3.775, 17.899], [0.932, 3.097, 15.827], [1.165, 7.044, 15.603], [5.316, 3.743, 17.903], [7.025, 9.818, 15.619], [4.233, 8.649, 16.069], [8.057, 5.204, 19.93], [1.305, 0.582, 15.664]]}, "notes_on_the_results": {"known_limit": "Where our DFT code holds a lanthanide's 4f shell in the core, it uses pslibrary's PAW files with an added f projector. That projector was set by agreement with VASP, so a repeat in VASP isn't wholly independent. "}, "run_times": ["melt and quench of 2 cells with the learned potential PET-MAD, 64 runs (163 atoms): 4,009 to 5,451 s each on 4 vCPUs (AMD EPYC).", "r²SCAN relaxation in our DFT code, 128 runs (163 atoms): 138 to 1,197 s each on 16 vCPUs (AMD EPYC, Intel Xeon).", "HSE06 single point in our DFT code, 4 runs (163 atoms): 580 to 788 s each on 16 vCPUs (AMD EPYC)."]}